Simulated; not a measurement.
{"formula": "YFeRhGe2", "space_group": "I-4m2", "property": "orbital make-up of the electronic states", "method": {"name": "r²SCAN, with Löwdin's projections of the states", "program": "our DFT code", "known_error": "In our tests on 61 crystals, our DFT code and VASP agreed within 0.05 eV on a centre and 1 point on a share nine times in ten, but another choice of orbitals often changes a share by 10 to 60% of itself, and typically moves a centre by 0.1 eV, or by 0.3 for an early metal's d and 0.7 for a metal's p."}, "notes": ["Our DFT code projects the states on free atoms' orbitals, made orthogonal by Löwdin's method, and our own script averages over energy, so counts and shares are approximate.", "A shell's centre is the mean energy of the middle 80% of its filled states, over all its element's atoms, and its marks are the means around their 10% and 90% points. Its count includes its share of the bonds, so a formally empty shell has one too.", "Energies are from the Fermi level, and states are counted down to −12 eV, or −17 for Y 4d, Ge 4s and Ge 4p. A shell may have gaps between its marks, so its centre is a mean and needn't be a level. Weight in a distant band can pull a mark far out, and the centre too.", "Densities of states are of both spins, and are converged to about 5%, except beside narrow peaks and in dips. Those at the Fermi level are averaged over about 0.1 eV, so beside a steep edge they take in its tail.", "The rest of the states lies in shells that aren't named, such as most elements' outer s, or in no orbital, as between the atoms. Most metals' empty p shells aren't projected on, so their neighbours' counts and shares take in part of that weight.", "The d shell of Y is wide enough to take in part of the neighbours' states, so its weight in the filled states and at the Fermi level can be too high.", "The remaining notes are on the crystal's structure and ground state.", "r²SCAN puts the magnetic metals Cr, Fe and Co too low in energy beside many of their compounds, so one that has been made can seem unstable, most of all where that element is among its competing phases.", "r²SCAN can give a metal moments that are too large, or that the real one lacks, and can choose the wrong order."], "caution": "The crystal's structure or ground state is in some doubt; see the notes after the results.", "values": {"filled_shells": {"Y 4d": {"electrons_per_atom": 2.1, "centre_eV": -2.82, "lower_mark_eV": -8.3, "upper_mark_eV": -0.5}, "Fe 3d": {"electrons_per_atom": 6.7, "centre_eV": -3.08, "lower_mark_eV": -4.8, "upper_mark_eV": -0.8}, "Rh 4d": {"electrons_per_atom": 8.4, "centre_eV": -3.01, "lower_mark_eV": -5.0, "upper_mark_eV": -1.1}, "Ge 4s": {"electrons_per_atom": 1.3, "centre_eV": -9.62, "lower_mark_eV": -11.1, "upper_mark_eV": -5.1}, "Ge 4p": {"electrons_per_atom": 3.1, "centre_eV": -3.71, "lower_mark_eV": -6.4, "upper_mark_eV": -1.2}}, "states_at_the_fermi_level_per_eV_per_atom": 0.36, "mean_states_per_eV_per_atom_in_ranges_from_the_fermi_level": {"−1.5 to 0 eV": 0.6, "−0.3 to 0 eV": 0.41, "0 to 0.3 eV": 0.72, "0 to 1.5 eV": 0.65}, "shares_at_the_fermi_level_percent": {"Fe 3d": 39, "Rh 4d": 23, "Y 4d": 16, "Ge 4p": 14, "Ge 4s": 2, "the rest": 5}, "states_at_the_fermi_level_per_eV_per_atom_of_its_element": {"Y 4d": 0.29, "Fe 3d": 0.69, "Rh 4d": 0.42, "Ge 4s": 0.016, "Ge 4p": 0.13}}, "structure": {"cell": {"a": 4.051, "c": 10.496}, "sites": [["Y", "2a", 0, 0, 0], ["Fe", "2c", 0, 0.5, 0.25], ["Rh", "2d", 0, 0.5, 0.75], ["Ge", "4e", 0, 0, 0.3807]], "relaxed_in": "r²SCAN", "starting_structure": "a calculated one from the Open Quantum Materials Database"}, "ground_state": {"method": "r²SCAN", "program": "our DFT code", "energy_above_hull_meV_per_atom": 48, "magnetic_order": "antiferromagnetic"}, "notes_on_the_results": {"notes": ["Within 1.5 eV of the Fermi level the density of states, per eV and atom and averaged over about 0.1 eV, is highest (0.94) at +0.25 eV. Within 1.5 eV of the Fermi level it is lowest (0.34) at −0.05 eV.", "The remaining notes are on the crystal's structure and ground state.", "In its magnetic order, a distortion strains the crystal by up to 1.0%, which is averaged out in the structure that is given."]}, "run_times": {"this_property": ["Our DFT code, r²SCAN single point with density of states (10 atoms, 294 k-points, 2,028-point k-mesh for the density of states, spin-polarised): 2.2 min on 16 vCPUs (AMD EPYC)."]}}